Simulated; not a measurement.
{"film": "CoSi", "face": "CoSi(100)", "precursor": "CoCp(CO)2", "co_reactants": ["Si2H6"], "abbreviations": {"CpH": "cyclopentadiene, C5H6", "Cp": "cyclopentadienyl, C5H5"}, "about": "A calculated cycle of thermal atomic layer deposition (ALD), in growth on one face of the film itself, so it says nothing of nucleation on another material. Its values are calculated, and use a measurement only where they say so. The precursor and the process may never have been tried, and volatility wasn't calculated. * marks an adsorbed species, (g) a gas and (s) a solid. Formulas show which atoms are joined, and no multiple bonds.", "caveat": "In rev-vdW-DF2's tests of this slab with Cl, CO and an adatom, a finer k-mesh than the energies' moved an energy of adsorption by up to 0.008 eV (0.5%), a wider cell (where the site was the same) by 0.005 eV (0.3%), and more held layers by 0.01 eV (0.7%), where the percentages are of those energies' mean size. The clean slab has no moment in rev-vdW-DF2, but r²SCAN+rVV10 has a magnetic state that is 20 meV an atom lower, which isn't used.", "series": ["Thermal ALD on CoSi(100) with Si2H6, in which the metal's precursor changes", "Thermal ALD on CoSi(100) from CoCp(CO)2, in which the co-reactant changes", "Thermal ALD from CoCp(CO)2 and Si2H6, in which the film or its face changes"], "conditions": "CoCp(CO)2 at 10 Pa for 2 s, then Si2H6 at 100 Pa for 10 s, each followed by 5 s in vacuum.", "method": {"slab": "The slab was cut from the crystal at rev-vdW-DF2's lattice (a = 4.419 Å), and is 7.5 Å thick, with its lowest 50% of atoms held and Co and Si outermost. In rev-vdW-DF2 it had the lowest surface energy, by only 1 to 3%, of 29 endings of 6 low-index faces that aren't polar, each in its smallest cell, at chemical potentials midway between those of the film's equilibria with its two neighbouring solids.", "dft": "Plane-wave PAW DFT in our DFT code. Each adsorbed fragment and each step was calculated alone on a slab about 11 to 14 Å wide. Learned potentials proposed poses and paths, and rev-vdW-DF2 gave the structures and the adsorbates' harmonic vibrations. r²SCAN+rVV10, optB88-vdW and RPBE are single points on those. optB88-vdW is close kin to rev-vdW-DF2, so their agreement shows little. RPBE has no dispersion, and can leave a molecule unbound on those structures, which acts as a false barrier to its landing, so its kinetics means little for bulky precursors. r²SCAN+rVV10 would make this slab a magnet, so for states with a moment it ran without spin, and rev-vdW-DF2's change with spin was added. ", "network": "The steps were listed by rule: the loss of each ligand, the scissions of small fragments, chosen transfers of H and of ligands, and the ways to volatile products. A step outside that list may be faster. A metal complex or silane that any of our cycles doses is taken only in the pose in which it lands, even where a step makes it on the face. Some have a form that is lower by 0.2 to about 2 eV, so such a step can be far too slow. A larger ligand breaks down only by the one or two routes that a rough search with the learned potential PET-MAD found easiest, and takes H in one order. That choice matters: for one Ru precursor, adding other cycles' carbon fragments cut the growth 7 to 600 times, and the precursor's own deposition thousands of times.", "rates": "Harmonic transition-state theory, on the adsorbates' own modes less a saddle's lowest, with those under 50 cm⁻¹ raised to that, and ideal gases with their full entropy. There's no tunnelling, and equivalent paths count once. Diffusion and a molecule's landing in its adsorbed state are assumed to have no barrier. An atom joins or leaves a solid, with no barrier, as a bare adatom. On a flat face a lone one usually lies well above the solid, so the last ligand may leave more easily at a real step or island. A metal atom can also do so with one of the face's O, as at a kink, and in a further run with one halogen. Either can give etching, which may or may not be real. Where DFT's layers of a compound film's own elements, or of Al or Zn, gather into islands, atoms also pass straight between those and the solids, which can speed etching as well as growth, though a step's values are a lone adatom's. Other atoms first have to leave theirs.", "simulation": "Our own mean-field rate equations, with 15 sites a nm² and nothing fitted to measurements, ran from the clean face for up to 100 cycles. Residues can go on building up for thousands, so even a growth that isn't marked as still changing may later fall, or stop. By-products never return, one with a metal, Si or B but no C or H leaves no faster than its vapour pressure in that functional allows (where it isn't also a reactant, and the calculated solids and 100 Pa of O2 can make it up; RPBE's is often many powers of ten above the others', and can give false etching), and the face keeps its structure. In a cycle, residues stay on top and block the face, and a solid that their chemical potentials favour is only noted. The precursor was also run by itself, on the steps that all its cycles on this face share, and once more with its metal's carbides, nitrides, oxides and phosphides free to grow and one atomic layer of the film within reach. Any carbon of its own can also become graphite, with no barrier, in a third such run, and in no other. In those three its own O, and its N except on a nitride, are crowded as its other fragments are. No other solid has a surface of its own, so the model can miss the growth of an oxide that ends a real window. The cycles ended sooner only where they repeated exactly, or were very slow to integrate. Any others are marked as still changing if their deposit varied by over 5% plus 0.005 atoms a nm² in the last 30, unless they swing. A swing's mean can depend on the time steps. The metal and each calculated compound of the film's two elements can grow, with no barrier to nucleation or to mixing, though a bare metal atom reaches a compound only through its pure solid, and one atomic layer of the earlier film can react in each cycle, or in the whole of a reactant's run by itself. Many windows rest on that depth. Si or B that nothing takes up stays adsorbed, so its dose limits itself by assumption. Bare foreign adatoms that are under 1e-20 a site name no solid, unless the face also holds islands of them, or bare carbon chains.", "crowding": "A fragment's binding weakens as in DFT's layers of it, or of one with the same two or more atoms other than H, and steeply beyond the densest, which a small cell can make too sharp for a large ligand. Any other, and NH3, is raised by the layer's spreading pressure times its van der Waals footprint, and if it's volatile by at most its binding. Any attraction in DFT's layers is left out, unless single atoms gather into islands. A gas with a calculated vapour pressure counts as volatile above 1e-4 Pa, a sharp switch that can itself start or stop the growth. Only this cycle's own layers lend their curves, so another cycle on this face may crowd the same fragment differently. A molecule that may lie on top of the layer takes almost no room, so one that evaporates slowly can pile up past a layer. A metal complex's saddle is raised as its reactants are, and any other by the mean of its two sides. There are no hydrogen bonds between unlike species, so NH3 and H2O are hindered too much. In 5678 of our rev-vdW-DF2 calculations of a fragment or a saddle in a layer of another, made after this rule was chosen, the mean rise was 0.52 eV, and 0.80 eV by this rule, whose mean error was 0.50 eV (77% of the rises' mean size). 40% of those layers were of O, CO, Cl or F, and 75% on pure metals. A full layer can jam, since a step's products need their whole size in it, which can give a false lack of growth. Growth can be very sensitive to those sizes: making one residue 7% smaller cut one cycle's a hundredfold, and giving fragments that differ only in H their own sizes, in place of one, moved some onsets by over 200 K, in several functionals alike. The model also assumes that H crowds only H, that bare metal atoms crowd only each other, that a co-reactant's own O, N, halogen, Si, B, Al or Zn species crowd only each other (but for O beside a halide or oxide precursor), and that all the rest crowd each other. In DFT's layers those groups do crowd each other. The assumption stands in for a real layer's defects and for reactions on top of it, so the groups' amounts can add up to more than a real face holds. One further run has a single group. Where a layer was calculated in two cells, and its lone fragment binds more strongly in the wider one than in the narrower, that gain is left out, as is any smaller repulsion."}, "checks_against_measurements": ["This model missed our pass mark against published processes (70% of each outcome right, and temperatures within 50 K, better than guessing their median and 75% in order). So did an earlier version, whose cases guided its changes. It ran at its own doses, on flat faces, and is fitted to no case, but wasn't built blind to any. Growth counted, self-limited or not, at any temperature that the paper tried, unless one foreign solid stayed favoured. The figures are rev-vdW-DF2's. Its new cases are too few for a pass. Of 6 processes that grew the metal, it grew it in 3, but all of those are just old cases with one more dose. In 6 that grew an oxide or a nitride, it grew no metal, but nothing else either. For 7 precursors, its temperatures of decomposition were a mean 219 K from the published ones (42% of the absolute temperature; +162 K with its sign), or 120 K (23%; +40 K) if their carbon can become graphite, against 85 K for guessing their median. Many of the published ones are only upper bounds, and one is disputed. On the old cases, which are no test of the changes, it grew the metal in 19 of the 24 that did (RPBE in 4, and rev-vdW-DF2 in 2 if every adsorbate crowds every other), and wrongly in 3 of the 11 that didn't. It was off by 78 K (16%; +58 K) in 18 lowest reported temperatures of growth, against 47 K for guessing, and by 267 K (50%; +255 K) in 8 of decomposition, or 126 K (24%; +37 K) with graphite, against 86 K. Temperatures outside 50 to 650 °C count as those ends, and without graphite 9 of the 15 precursors didn't decompose below 650 °C. Most of the processes that grew the metal burn the ligands of Ru, Rh or Ir, and none confirms the model's growth from a chloride, or of a silicide or an aluminide.", "Against the tabulated enthalpies of 26 whole reactions of 12 precursors (halides, carbonyls and RuO₄), for each molecule of precursor, the mean absolute error was 1.57 eV (47% of the mean size) in rev-vdW-DF2, 1.59 (47%) in r²SCAN+rVV10, 1.94 (57%) in optB88-vdW and 1.76 (52%) in RPBE. Every one was too far uphill in every method, so the methods' spread doesn't show this error. VASP repeated three of them in all but RPBE, and was a further 0.05 to 0.36 eV uphill (2% to 13% of the error). In rev-vdW-DF2, 93 differences between them of over 0.3 eV (5.1 on average) were 15% off, and 95% had the right sign. So rev-vdW-DF2 missed our pass mark (0.5 eV and 15%). For 3 that burn two precursors' ligands, the mean absolute error was 5.53 eV (8.9% of the mean size) in rev-vdW-DF2, 4.46 (7.1%) in r²SCAN+rVV10, 5.67 (9.1%) in optB88-vdW and 4.88 (7.8%) in RPBE. So rev-vdW-DF2 missed our pass mark (the same).", "Against 15 barriers of small molecules on Ru, Rh, Ir and NiAl, derived from measurements (three are those of functionals that match molecular beams, one of them RPBE), the mean absolute error was 0.41 eV (46% of the mean size) in rev-vdW-DF2, 0.50 (55%) in r²SCAN+rVV10, 0.35 (39%) in optB88-vdW and 0.16 (18%) in RPBE. On average rev-vdW-DF2 put the 7 from the gas 0.56 eV (77%) too low, the 5 splittings on the surface 0.29 eV (31%) too low and the 3 recombinations 0.28 eV (22%) too high. In rev-vdW-DF2, 29 differences between them of over 0.2 eV (0.87 on average) were 58% off, and 86% had the right sign. So rev-vdW-DF2 missed our pass mark (0.2 eV and 25%, with differences under 50% off and 85% right in sign). RPBE met it. Trends between faces are barely tested. No measured case had a halogen, a precursor or a large ligand, or was on Mo or a silicide.", "Against 9 binding energies of H, O and small molecules on Ru, Rh and Ir, derived from measurements, the mean absolute error was 0.33 eV (29% of the mean size) in rev-vdW-DF2, 0.49 (43%) in r²SCAN+rVV10, 0.33 (29%) in optB88-vdW and 0.29 (25%) in RPBE. In rev-vdW-DF2, all of them were too strong. RPBE's error is mostly that of NH₃ and two alkanes, which it binds too weakly or not at all. In rev-vdW-DF2, 7 differences between them of over 0.2 eV (0.61 on average) were 25% off, and 100% had the right sign. So rev-vdW-DF2 missed our pass mark (0.2 eV and 25%, with differences under 50% off and 85% right in sign). Trends between faces are barely tested. No measured case had a halogen, a precursor or a large ligand, or was on Mo or a compound."], "this_network": {"fragments": 76, "steps": {"with a saddle": 100, "with no saddle on their lowest proposed path": 4, "with an estimated top": 2}, "layers": 16}, "how_steps_are_given": "Each functional's list is the reaction energy and the barrier (electronic, in eV), and log10 of the rate constant per second at 200, 300 and 400 °C. All are for the bare face, and count from reactants that lie apart, so crowding changes them. A rate is the constant times each reactant's coverage, and a landing's is for one site at its dose's pressure. The bonds and the prefactor are rev-vdW-DF2's, and the prefactor goes with the electronic barrier at 300 °C. The lists of fastest steps rank only scissions, chosen transfers and desorption, and not additions or most other reverse steps, which may be faster.", "cycle": {"simulation": "rev-vdW-DF2's at 400 °C", "outcome": "self-limited growth, off the film's composition, with solid SiC favoured", "its last cycle's balance for each Co atom, to two figures, without traces but with side reactions, which an endless supply of gas can make huge": "CoCp(CO)2(g) + Si2H6(g) → CoSi2(s) + 2.5 C2H2(g) + 2 CO(g) + 3 H2(g)", "route": "One closed route along that cycle's net flows, for one unit of CoSi2. Others run beside it, so its net reaction needn't be the balance.", "net": {"reaction": "CoCp(CO)2(g) + Si2H6(g) → CoSi2(s) + 5/2 C2H2(g) + 2 CO(g) + 3 H2(g)", "electronic energy, and free energy at 200, 300 and 400 °C with each gas at 1 bar, in eV": {"rev-vdW-DF2": [5.11, 1.16, 0.43, -0.3], "r²SCAN+rVV10": [5.44, 1.5, 0.77, 0.03], "optB88-vdW": [5.17, 1.23, 0.5, -0.24], "RPBE": [4.95, 1.01, 0.27, -0.46]}, "agreement": "The functionals agree on the sign at 300 °C, where they differ by up to 0.50 eV, or 102% of its mean size.", "by_other_methods": {"about": "Enthalpy at 298 K, partly from measurement. The gases and the solid's free atoms are in each method, in Gaussians, with rev-vdW-DF2's vibrations. The atoms condense by their elements' measured enthalpies of sublimation (CRC Handbook, 2000), and a compound forms from its elements in rev-vdW-DF2. It has no spin–orbit coupling, whose lowering of a heavy atom would put deposition further downhill. No rate or simulation uses it. Against the tabulated enthalpies of 12 reductions of gaseous halides and oxides by H₂, the mean absolute error was 0.46 eV (20% of the mean size) in ωB97M-V, 0.55 (23%) in ωB97M(2) and 0.35 (15%) in CCSD(T). So ωB97M-V missed our pass mark (0.5 eV and 15%). On the 26 reactions by which the slabs' methods were checked, the mean absolute error was 0.72 eV (21% of the mean size) in ωB97M-V, 0.85 (25%) in ωB97M(2) and 0.32 (9.4%) in CCSD(T). On the 3 that burn ligands, the mean absolute error was 1.68 eV (2.7% of the mean size) in ωB97M-V, 1.68 (2.7%) in ωB97M(2) and 0.32 (2.1%) in CCSD(T) (on the 1 that gave a value). No scored case had Rh or Ir. The double hybrid ωB97M(2) can break down on Ni and Co complexes: it gives 4.0 eV for Ni(CO)4 → Ni + 4 CO, over twice CCSD(T)'s 1.9. No scored case had Co.", "enthalpy_at_25_°C_eV": {"ωB97M-V": 2.74, "ωB97M(2)": 5.66}}}, "doses": [{"dose": "CoCp(CO)2", "sum": "CoCp(CO)2(g) + 1/2 C2* + 2 Si* → CoSi2(s) + 3/2 C2H2(g) + CHCHC* + 2 CO(g)", "steps": [{"step": "CoCp(CO)2(g) → CoCp(CO)2*", "rev-vdW-DF2": [-2.22, 0.0, 3.8, 3.7, 3.7], "r²SCAN+rVV10": [-2.5, 0.0, 3.8, 3.7, 3.7], "optB88-vdW": [-2.27, 0.0, 3.8, 3.7, 3.7], "RPBE": [-0.79, 0.0, 3.8, 3.7, 3.7]}, {"step": "CoCp(CO)2* → CoCp(CO)* + CO*", "rev-vdW-DF2": [-1.27, 0.24, 10.6, 10.9, 11.2], "r²SCAN+rVV10": [-1.41, 0.32, 9.7, 10.2, 10.6], "optB88-vdW": [-1.16, 0.36, 9.3, 9.9, 10.3], "RPBE": [-1.19, 0.53, 7.5, 8.4, 9.0], "bonds_at_the_saddle": "Co–C 2.40 Å", "log10_prefactor": 13.1}, {"step": "CoCp(CO)* → Co(Cp)* + CO*", "rev-vdW-DF2": [-0.64, 0.2, 10.7, 11.0, 11.3], "r²SCAN+rVV10": [-0.68, 0.31, 9.5, 10.0, 10.4], "optB88-vdW": [-0.66, 0.2, 10.6, 11.0, 11.3], "RPBE": [-0.76, 0.36, 8.9, 9.6, 10.1], "bonds_at_the_saddle": "Co–C 2.27 Å", "log10_prefactor": 12.8}, {"step": "Co(Cp)* → Co(cyclo[CCHCHCHCH])* + H*", "rev-vdW-DF2": [0.63, 0.87, 4.4, 5.8, 6.8], "r²SCAN+rVV10": [0.63, 0.87, 4.5, 5.9, 6.9], "optB88-vdW": [0.67, 0.96, 3.6, 5.1, 6.2], "RPBE": [0.76, 1.04, 2.7, 4.4, 5.6], "bonds_at_the_saddle": "C–H 1.75 Å", "log10_prefactor": 13.5}, {"step": "Co(cyclo[CCHCHCHCH])* → Co* + cyclo[CCHCHCHCH]*", "note": "Its lowest proposed path had no saddle. Any further barrier is the height of a pose on that path over the lowest one.", "rev-vdW-DF2": [1.32, 2.02, -6.6, -2.8, -0.1], "r²SCAN+rVV10": [1.53, 2.31, -9.6, -5.3, -2.3], "optB88-vdW": [1.29, 1.92, -5.5, -1.9, 0.6], "RPBE": [1.28, 1.76, -3.8, -0.5, 1.9], "log10_prefactor": 15.0}, {"step": "cyclo[CCHCHCHCH]* → cyclo[CCCHCHCH]* + H*", "rev-vdW-DF2": [0.58, 0.73, 7.0, 8.0, 8.8], "r²SCAN+rVV10": [0.56, 0.69, 7.5, 8.4, 9.1], "optB88-vdW": [0.7, 0.89, 5.3, 6.6, 7.6], "RPBE": [0.79, 1.02, 3.9, 5.5, 6.6], "bonds_at_the_saddle": "C–H 1.80 Å", "log10_prefactor": 14.5}, {"step": "cyclo[CCCHCHCH]* → CHCHCCCH*", "rev-vdW-DF2": [0.08, 1.25, 0.6, 2.8, 4.4], "r²SCAN+rVV10": [0.0, 1.3, 0.1, 2.4, 4.0], "optB88-vdW": [0.1, 1.31, 0.0, 2.4, 4.0], "RPBE": [0.04, 1.34, -0.3, 2.1, 3.8], "bonds_at_the_saddle": "C–C 2.25 Å", "log10_prefactor": 13.9}, {"step": "CHCHCCCH* → CHCHC* + CHC*", "rev-vdW-DF2": [0.75, 1.19, 1.1, 3.3, 4.8], "r²SCAN+rVV10": [0.73, 1.21, 0.9, 3.1, 4.7], "optB88-vdW": [0.63, 1.11, 2.0, 4.0, 5.4], "RPBE": [0.61, 1.19, 1.1, 3.3, 4.8], "bonds_at_the_saddle": "C–C 2.17 Å", "log10_prefactor": 13.8}, {"step": "C2* + H* → CHC*", "times": "1/2", "rev-vdW-DF2": [-0.45, 0.38, 9.4, 10.1, 10.6], "r²SCAN+rVV10": [-0.34, 0.38, 9.4, 10.1, 10.6], "optB88-vdW": [-0.58, 0.42, 9.0, 9.8, 10.3], "RPBE": [-0.64, 0.43, 8.8, 9.6, 10.2], "bonds_at_the_saddle": "C–H 1.66 Å", "log10_prefactor": 13.4}, {"step": "CHC* + H* → C2H2*", "times": "3/2", "rev-vdW-DF2": [-0.6, 0.18, 10.6, 10.9, 11.1], "r²SCAN+rVV10": [-0.57, 0.17, 10.8, 11.1, 11.3], "optB88-vdW": [-0.53, 0.3, 9.3, 9.9, 10.3], "RPBE": [-0.45, 0.52, 7.1, 8.0, 8.7], "bonds_at_the_saddle": "C–H 1.78 Å", "log10_prefactor": 12.5}, {"step": "C2H2* → C2H2(g)", "times": "3/2", "rev-vdW-DF2": [2.07, 2.07, -4.1, -0.4, 2.2], "r²SCAN+rVV10": [2.26, 2.26, -6.2, -2.1, 0.7], "optB88-vdW": [1.93, 1.93, -2.7, 0.8, 3.2], "RPBE": [1.34, 1.34, 3.7, 6.0, 7.7], "log10_prefactor": 17.8}, {"step": "CO* → CO(g)", "times": "2", "rev-vdW-DF2": [2.08, 2.08, -5.6, -1.9, 0.6], "r²SCAN+rVV10": [2.26, 2.26, -7.5, -3.5, -0.7], "optB88-vdW": [2.04, 2.04, -5.2, -1.6, 0.9], "RPBE": [1.72, 1.72, -1.7, 1.3, 3.4], "log10_prefactor": 16.4}, {"step": "Co* → Co(s)", "note": "r²SCAN+rVV10's energy is left out, since the adatom's borrowed change with spin wouldn't cancel against the solid's own. That functional's simulation still uses it.", "reaction_energy_eV": {"rev-vdW-DF2": -1.12, "optB88-vdW": -1.08, "RPBE": -0.96}}, {"step": "1/2 Co(s) + Si* → 1/2 CoSi2(s)", "times": "2", "reaction_energy_eV": {"rev-vdW-DF2": -0.59, "r²SCAN+rVV10": -0.55, "optB88-vdW": -0.58, "RPBE": -0.57}}]}, {"dose": "Si2H6", "sum": "Si2H6(g) + CHCHC* → C2H2(g) + 3 H2(g) + 1/2 C2* + 2 Si*", "steps": [{"step": "Si2H6(g) → Si2H6*", "rev-vdW-DF2": [-2.26, 0.0, 5.0, 5.0, 4.9], "r²SCAN+rVV10": [-2.67, 0.0, 5.0, 5.0, 4.9], "optB88-vdW": [-2.06, 0.0, 5.0, 5.0, 4.9], "RPBE": [-1.33, 0.0, 5.0, 5.0, 4.9]}, {"step": "Si2H6* → SiH3SiH2* + H*, with no saddle by assumption", "note": "Many starts of Si2H6* fell apart as they relaxed on the learned potential PET-MAD, so the simulation lets it split and rejoin with no saddle, beside any path that has one. DFT didn't test that.", "reaction_energy_eV": {"rev-vdW-DF2": -0.5, "r²SCAN+rVV10": -0.54, "optB88-vdW": -0.39, "RPBE": -0.41}}, {"step": "SiH3SiH2* → SiH2* + SiH3*", "rev-vdW-DF2": [0.28, 0.36, 8.9, 9.6, 10.1], "r²SCAN+rVV10": [0.17, 0.31, 9.4, 10.0, 10.4], "optB88-vdW": [0.35, 0.35, 9.0, 9.6, 10.1], "RPBE": [0.38, 0.39, 8.6, 9.3, 9.8], "bonds_at_the_saddle": "Si–Si 3.16 Å", "log10_prefactor": 12.7}, {"step": "SiH3* → SiH2* + H*", "rev-vdW-DF2": [0.04, 0.2, 11.6, 11.9, 12.1], "r²SCAN+rVV10": [-0.02, 0.16, 12.1, 12.3, 12.5], "optB88-vdW": [0.09, 0.25, 11.1, 11.5, 11.8], "RPBE": [0.06, 0.18, 11.8, 12.1, 12.3], "bonds_at_the_saddle": "Si–H 2.28 Å", "log10_prefactor": 13.7}, {"step": "SiH2* → SiH* + H*", "times": "2", "rev-vdW-DF2": [0.24, 0.24, 11.4, 11.8, 12.0], "r²SCAN+rVV10": [0.4, 0.4, 9.8, 10.5, 11.0], "optB88-vdW": [0.25, 0.25, 11.4, 11.8, 12.0], "RPBE": [0.24, 0.24, 11.3, 11.7, 11.9], "bonds_at_the_saddle": "Si–H 2.51 Å", "log10_prefactor": 13.9}, {"step": "SiH* → Si* + H*", "times": "2", "rev-vdW-DF2": [-0.04, 0.01, 12.9, 12.9, 13.0], "r²SCAN+rVV10": [-0.05, 0.0, 13.0, 13.1, 13.1], "optB88-vdW": [-0.04, 0.03, 12.7, 12.8, 12.8], "RPBE": [-0.05, 0.02, 12.9, 12.9, 13.0], "bonds_at_the_saddle": "Si–H 2.17 Å", "log10_prefactor": 13.1}, {"step": "CHCHC* → CHC* + CH*", "rev-vdW-DF2": [0.82, 1.8, -5.2, -1.9, 0.4], "r²SCAN+rVV10": [0.73, 1.83, -5.5, -2.2, 0.2], "optB88-vdW": [0.71, 1.74, -4.5, -1.4, 0.9], "RPBE": [0.78, 1.8, -5.1, -1.9, 0.4], "bonds_at_the_saddle": "C–C 1.90 Å", "log10_prefactor": 13.9}, {"step": "CHCHC* + CH* → CHCHCHC*", "times": "1/2", "rev-vdW-DF2": [-0.61, 0.88, 3.7, 5.3, 6.5], "r²SCAN+rVV10": [-0.52, 1.01, 2.3, 4.2, 5.5], "optB88-vdW": [-0.63, 0.82, 4.3, 5.9, 6.9], "RPBE": [-0.5, 0.95, 2.9, 4.7, 6.0], "bonds_at_the_saddle": "C–C 2.04 Å", "log10_prefactor": 13.1}, {"step": "CHCHCHC* + CH* → CHCHCHCCH*", "times": "1/2", "rev-vdW-DF2": [0.15, 1.43, -1.4, 1.3, 3.2], "r²SCAN+rVV10": [0.32, 1.68, -4.0, -0.9, 1.3], "optB88-vdW": [0.19, 1.47, -1.7, 1.0, 2.9], "RPBE": [0.05, 1.24, 0.7, 3.0, 4.6], "bonds_at_the_saddle": "C–C 2.10 Å", "log10_prefactor": 13.9}, {"step": "CHC* → C2* + H*", "times": "1/2", "rev-vdW-DF2": [0.45, 0.83, 5.3, 6.6, 7.5], "r²SCAN+rVV10": [0.34, 0.72, 6.4, 7.6, 8.4], "optB88-vdW": [0.58, 1.0, 3.5, 5.1, 6.3], "RPBE": [0.64, 1.08, 2.6, 4.4, 5.7], "bonds_at_the_saddle": "C–H 1.66 Å", "log10_prefactor": 13.9}, {"step": "CHCHCHCCH* + H* → CHCHCHCHCH*", "times": "1/2", "rev-vdW-DF2": [-0.5, 0.33, 9.7, 10.4, 10.9], "r²SCAN+rVV10": [-0.44, 0.45, 8.4, 9.3, 10.0], "optB88-vdW": [-0.64, 0.27, 10.4, 10.9, 11.3], "RPBE": [-0.82, 0.14, 11.8, 12.1, 12.3], "bonds_at_the_saddle": "C–H 1.64 Å", "log10_prefactor": 13.3}, {"step": "CHCHCHCHCH* → (Cp)*", "times": "1/2", "rev-vdW-DF2": [-0.24, 0.84, 4.6, 6.1, 7.2], "r²SCAN+rVV10": [-0.14, 0.94, 3.5, 5.2, 6.4], "optB88-vdW": [-0.25, 0.84, 4.6, 6.1, 7.2], "RPBE": [-0.38, 0.77, 5.3, 6.7, 7.7], "bonds_at_the_saddle": "C–C 2.30 Å", "log10_prefactor": 13.5}, {"step": "(Cp)* → cyclo[CCHCHCHCH]* + H*", "times": "1/2", "rev-vdW-DF2": [0.32, 1.12, 2.5, 4.3, 5.6], "r²SCAN+rVV10": [0.24, 1.03, 3.4, 5.1, 6.2], "optB88-vdW": [0.4, 1.32, 0.3, 2.5, 4.0], "RPBE": [0.44, 1.47, -1.2, 1.2, 3.0], "bonds_at_the_saddle": "C–H 1.81 Å", "log10_prefactor": 14.1}, {"step": "cyclo[CCHCHCHCH]* → cyclo[CCCHCHCH]* + H*", "times": "1/2", "values": "as above"}, {"step": "cyclo[CCCHCHCH]* → CHCHCCCH*", "times": "1/2", "values": "as above"}, {"step": "CHCHCCCH* → CHCHC* + CHC*", "times": "1/2", "values": "as above"}, {"step": "CHC* + H* → C2H2*", "values": "as above"}, {"step": "C2H2* → C2H2(g)", "values": "as above"}, {"step": "2 H* → H2*", "times": "3", "rev-vdW-DF2": [-0.21, 0.22, 11.6, 12.0, 12.3], "r²SCAN+rVV10": [-0.26, 0.16, 12.2, 12.5, 12.7], "optB88-vdW": [-0.2, 0.26, 11.1, 11.6, 11.9], "RPBE": [-0.21, 0.26, 11.1, 11.6, 11.9], "bonds_at_the_saddle": "H–H 1.97 Å", "log10_prefactor": 13.9}, {"step": "H2* → H2(g)", "times": "3", "rev-vdW-DF2": [0.66, 0.66, 8.5, 9.6, 10.3], "r²SCAN+rVV10": [0.83, 0.83, 6.6, 8.0, 9.0], "optB88-vdW": [0.59, 0.59, 9.2, 10.2, 10.8], "RPBE": [0.44, 0.44, 10.8, 11.5, 11.9], "log10_prefactor": 15.3}]}]}, "competing_reactions": {"fastest_steps_of_each_reactant_and_ligand": {"CoCp(CO)2*": [{"step": "CoCp(CO)2* → Co(cyclo[CCHCHCHCH])(CO)2* + H*", "rev-vdW-DF2": [-0.24, 0.12, 12.7, 12.7, 12.7], "r²SCAN+rVV10": [-0.3, 0.07, 13.0, 13.1, 13.0], "optB88-vdW": [-0.17, 0.24, 11.4, 11.6, 11.8], "RPBE": [-0.13, 0.34, 10.4, 10.8, 11.1], "bonds_at_the_saddle": "C–H 1.51 Å", "log10_prefactor": 13.7}, {"step": "CoCp(CO)2* → CoCp(CO)* + CO*", "values": "as above"}, {"step": "CoCp(CO)2* → Co(CO)2* + (Cp)*", "note": "Its lowest proposed path only rose, with no saddle, so the barrier is a lower bound for that path.", "rev-vdW-DF2": [-0.47, 0.7, 6.1, 7.2, 8.1], "r²SCAN+rVV10": [-0.35, 0.83, 4.7, 6.1, 7.1], "optB88-vdW": [-0.43, 0.66, 6.5, 7.5, 8.3], "RPBE": [-0.38, 0.86, 4.4, 5.9, 6.9], "log10_prefactor": 13.4}, {"step": "CoCp(CO)2* → CoCp(CO)2(g)", "rev-vdW-DF2": [2.22, 2.22, -4.8, -0.8, 2.0], "r²SCAN+rVV10": [2.5, 2.5, -7.7, -3.2, -0.1], "optB88-vdW": [2.27, 2.27, -5.3, -1.2, 1.6], "RPBE": [0.79, 0.79, 10.5, 11.8, 12.7], "log10_prefactor": 18.7}], "Si2H6*": [{"step": "Si2H6* → SiH3SiH2* + H*, with no saddle by assumption", "values": "as above"}, {"step": "Si2H6* → SiH3SiH2* + H*", "rev-vdW-DF2": [-0.5, 0.2, 11.2, 11.6, 11.8], "r²SCAN+rVV10": [-0.54, 0.21, 11.2, 11.5, 11.8], "optB88-vdW": [-0.39, 0.23, 11.0, 11.3, 11.6], "RPBE": [-0.41, 0.24, 10.9, 11.3, 11.5], "bonds_at_the_saddle": "Si–H 2.62 Å", "log10_prefactor": 13.4}, {"step": "Si2H6* → 2 SiH3*", "rev-vdW-DF2": [-0.26, 0.52, 6.7, 7.7, 8.4], "r²SCAN+rVV10": [-0.35, 0.61, 5.8, 6.9, 7.7], "optB88-vdW": [-0.13, 0.49, 7.0, 7.9, 8.5], "RPBE": [-0.09, 0.61, 5.7, 6.9, 7.6], "bonds_at_the_saddle": "Si–Si 3.40 Å", "log10_prefactor": 12.2}, {"step": "Si2H6* → Si2H6(g)", "rev-vdW-DF2": [2.26, 2.26, -6.6, -2.5, 0.3], "r²SCAN+rVV10": [2.67, 2.67, -11.0, -6.1, -2.7], "optB88-vdW": [2.06, 2.06, -4.4, -0.7, 1.9], "RPBE": [1.33, 1.33, 3.3, 5.6, 7.3], "log10_prefactor": 17.4}], "(Cp)*": [{"step": "(Cp)* → cyclo[CCHCHCHCH]* + H*", "values": "as above"}, {"step": "(Cp)* → CHCHCHCHCH*", "rev-vdW-DF2": [0.24, 1.07, 2.2, 4.1, 5.4], "r²SCAN+rVV10": [0.14, 1.08, 2.1, 4.0, 5.4], "optB88-vdW": [0.25, 1.09, 2.0, 3.9, 5.3], "RPBE": [0.38, 1.15, 1.4, 3.4, 4.8], "bonds_at_the_saddle": "C–C 2.30 Å", "log10_prefactor": 13.5}], "CO*": [{"step": "CO* → CO(g)", "values": "as above"}, {"step": "CO* → C* + O*", "rev-vdW-DF2": [1.45, 2.74, -16.5, -11.6, -8.1], "r²SCAN+rVV10": [1.52, 2.84, -17.6, -12.5, -8.9], "optB88-vdW": [1.36, 2.79, -17.1, -12.0, -8.5], "RPBE": [2.04, 3.03, -19.7, -14.2, -10.3], "bonds_at_the_saddle": "C–O 1.86 Å", "log10_prefactor": 12.5}]}, "the_precursor_alone": {"about": "One dose and purge of the precursor on the clean face at 400 °C, in rev-vdW-DF2's simulation.", "gases_given_off_less_taken_up_per_nm2": {"CO(g)": 8.4, "CoCp(CO)2(g)": -4.2, "H2(g)": 3.5, "C2H2(g)": 2.4}, "left_on_each_nm2": {"CHCHC*": 3.2, "C2*": 1.1, "cyclo[CCCHCHCH]*": 0.4, "CHCHCCCH*": 0.35, "CHCHCHC*": 0.14}, "one_of_its_routes": "CoSi(s) + CoCp(CO)2(g) → Co2Si(s) + C2H2(g) + CHCHC* + 2 CO(g) + 1/2 H2(g)", "steps": [{"step": "CoCp(CO)2(g) → CoCp(CO)2*", "values": "as above"}, {"step": "CoCp(CO)2* → CoCp(CO)* + CO*", "values": "as above"}, {"step": "CoCp(CO)* → Co(Cp)* + CO*", "values": "as above"}, {"step": "Co(Cp)* → Co(cyclo[CCHCHCHCH])* + H*", "values": "as above"}, {"step": "Co(cyclo[CCHCHCHCH])* → Co* + cyclo[CCHCHCHCH]*", "values": "as above"}, {"step": "cyclo[CCHCHCHCH]* → cyclo[CCCHCHCH]* + H*", "values": "as above"}, {"step": "cyclo[CCCHCHCH]* → CHCHCCCH*", "values": "as above"}, {"step": "CHCHCCCH* → CHCHC* + CHC*", "values": "as above"}, {"step": "CHC* + H* → C2H2*", "values": "as above"}, {"step": "C2H2* → C2H2(g)", "values": "as above"}, {"step": "CO* → CO(g)", "times": "2", "values": "as above"}, {"step": "2 H* → H2*", "times": "1/2", "values": "as above"}, {"step": "H2* → H2(g)", "times": "1/2", "values": "as above"}, {"step": "Co* → Co(s)", "values": "as above"}, {"step": "2 CoSi(s) → Co2Si(s) + Si*", "reaction_energy_eV": {"rev-vdW-DF2": 0.94, "r²SCAN+rVV10": 0.9, "optB88-vdW": 0.84, "RPBE": 0.96}}, {"step": "Co(s) + Si* → CoSi(s)", "reaction_energy_eV": {"rev-vdW-DF2": -1.09, "r²SCAN+rVV10": -0.94, "optB88-vdW": -1.0, "RPBE": -1.05}}]}, "by_thermodynamics": {"about": "Each reactant's most favourable overall reaction by itself or with the film, whatever its rate, among the calculated solids and this network's gases, by rev-vdW-DF2's free energy at 300 °C.", "CoCp(CO)2": {"reaction": "3 CoSi(s) + CoCp(CO)2(g) → 2 Co2Si(s) + SiO2(s) + 23/4 C(s) + 5/4 CH4(g)", "electronic energy, and free energy at 200, 300 and 400 °C with each gas at 1 bar, in eV": {"rev-vdW-DF2": [-7.04, -6.59, -6.5, -6.4], "r²SCAN+rVV10": [-7.79, -7.34, -7.25, -7.15], "optB88-vdW": [-7.5, -7.05, -6.96, -6.86], "RPBE": [-5.27, -4.82, -4.73, -4.63]}, "agreement": "The functionals agree on the sign at 300 °C, where they differ by up to 2.52 eV, or 40% of its mean size."}, "Si2H6": {"reaction": "2 CoSi(s) + Si2H6(g) → 2 CoSi2(s) + 3 H2(g)", "electronic energy, and free energy at 200, 300 and 400 °C with each gas at 1 bar, in eV": {"rev-vdW-DF2": [-0.91, -1.91, -2.09, -2.28], "r²SCAN+rVV10": [-0.98, -1.97, -2.16, -2.35], "optB88-vdW": [-0.77, -1.77, -1.95, -2.14], "RPBE": [-0.42, -1.42, -1.6, -1.79]}, "agreement": "The functionals agree on the sign at 300 °C, where they differ by up to 0.56 eV, or 29% of its mean size."}}, "decomposition_in_the_gas": {"method": "Single points in Gaussian bases in our DFT code, on PBE0-D3(BJ) structures, for the single steps that a search with the learned potential OrbMol-v2 found likeliest. Saddles have transition-state theory's rates, and bonds that break without one a ceiling, from rejoining at every collision. The rates are for 10 Pa of the vapour in 100 Pa of N2, and are forward ones alone, so less is lost where the products rejoin. Surfaces, chains and routes of several steps aren't counted, and can be far faster. Against 5 measured rates of silanes' and aluminium alkyls' eliminations at high pressure, the rates were off by a mean factor of 18.1 in ωB97M-V, 19.8 in PBE0-D3(BJ) and 86.0 in r²SCAN-D4. As free-energy barriers, in ωB97M-V, 8 differences between them of over 0.2 eV (0.68 on average) were 29% off, and 100% had the right sign. So ωB97M-V missed our pass mark (tenfold, with differences under 50% off and 85% right in sign). No transition metal's rate was checked, nor the slowing at low pressure. These rates aren't in the simulation.", "CoCp(CO)2": {"fastest_at_400_°C": "CoCp(CO)2 → CoCp(CO) + CO", "doubts": ["Some of these results are doubtful; see the notes after them."], "log10 of a ceiling on the calculated channels' forward rate per second at 200, 300 and 400 °C": {"ωB97M-V": [4.1, 5.4, 6.0], "PBE0-D3(BJ)": [2.8, 4.5, 5.5], "r²SCAN-D4": [-2.6, 1.0, 3.4], "ωB97M(2)": [-14.5, -8.8, -4.8], "CCSD(T)": [-1.1, 2.2, 4.2]}, "notes_on_the_results": {"doubts": ["The fastest channel, CoCp(CO)2 → CoCp(CO) + CO, needs a change of spin, so its real rate may be lower by many powers of ten.", "ωB97M-V's energy of CoCp(CO)2 → CoCp(CO) + CO is 66 kJ/mol below CCSD(T)'s 187 (both electronic), so the main value is unsure.", "The energy of CoCp(CO)2 → CoCp(CO) + CO by ωB97M(2) lies 108 kJ/mol outside the other functionals' 121 to 201 (all electronic). Either side may be wrong."]}}, "Si2H6": {"fastest_at_400_°C": "Si2H6 → SiH4 + SiH2", "doubts": ["Some of these results are doubtful; see the notes after them."], "log10 of the calculated channels' forward rate per second at 200, 300 and 400 °C": {"ωB97M-V": [-7.6, -3.8, -1.2], "PBE0-D3(BJ)": [-9.8, -5.4, -2.5], "r²SCAN-D4": [-9.9, -5.5, -2.6], "ωB97M(2)": [-8.0, -4.1, -1.5], "CCSD(T)": [-8.0, -4.1, -1.5]}, "notes_on_the_results": {"doubts": ["This molecule is one of the check's. At 327 °C and high pressure, ωB97M-V's rate for single molecules is 25 times too fast."]}}}}, "simulated_growth": {"about": "Simulated every 25 °C. Growth is the metal's atoms a nm² in the last cycle, and counts from 0.15. It's unlimited, as in chemical vapour deposition, if it's over 30 or if a dose of the precursor by itself still deposits over a quarter as much after 200 to 1,900 s of it, on the shared steps, which lack any traps or routes that this cycle's add. That deposit may then still be changing, by tenfold or more. What one reactant deposits otherwise is named at about that share, and etching is a net loss of the metal. Such rates assume an endless supply of gas. Self-limited growth needn't be saturated, since the cycle may clear the residues that stop a reactant by itself. A window is where growth is self-limited, the metal's share of the deposit is within 9 at.% of the film's, the precursor doesn't go on depositing with its residues, and no foreign solid is named. One is named only if it's favoured at the end of every dose (in unlimited growth, of the precursor's), among the elements and the incomplete set of compounds, nearly all binary, that were calculated. The face also has to hold over one atom a nm² of each of its foreign elements, even if only in whole ligands, so a solid may be favoured within a window too. Of several, the one that gains most for each of its atoms is named, though another may be more stable. All four functionals put every checked deposition from a halide, a carbonyl or RuO4 too far uphill, by about half of its enthalpy's mean size, so a lack of growth, or etching, may be false even where they agree.", "doubt": "Any metal from the precursor by itself grows at this compound face's rates, though it would soon cover the face, so such growth may be false. The precursor's carbon has no sink in the model's main runs, so any that stays shuts the face, and limits the growth by assumption. A lack of deposition by the precursor alone, or a window's upper end, is therefore no sign that it's stable. In the other limit, if its carbon can also become graphite with no barrier, which may be too easy, the precursor alone first goes on depositing at 425 °C in rev-vdW-DF2. Only bare C atoms and chains become graphite, so any other fragments can jam the face, and delay that by over 100 K.", "rev-vdW-DF2": {"outcomes": {"50 °C": "no growth of CoSi, with solid SiO2 favoured", "75 °C": "no growth of CoSi, with solid SiC favoured", "100 to 125 °C": "no growth of CoSi, with solid C favoured", "150 to 175 °C": "no growth of CoSi, with solid SiC favoured", "200 to 375 °C": "no growth of CoSi, with solid C favoured", "400 to 450 °C": "self-limited growth, off the film's composition, with solid SiC favoured", "475 to 650 °C": "self-limited growth, off the film's composition, with solid C favoured"}, "°C": [100, 150, 200, 250, 300, 350, 400], "Co in a cycle": [0, 0, 0, 0, 0.011, 0, 0.15], "Si in a cycle": [0, 0, 0, 0, 0.021, 0, 0.31], "Co from the precursor alone, with no sink for its carbon": [0, 0, 0, 0, 0.023, 0, 0], "Co from the precursor alone, if its residues can form solids, and its carbon graphite, with no barrier": [0, 0, 0, 0, 0.025, 0, 0.0055], "still_changing_in_the_last_cycle": "300 °C", "earlier_cycles_that_did_grow_where_the_last_doesn't,_if_ten_or_more": {"325 °C": 10}, "C left in broken ligands by its first dose": [12, 9.6, 15, 18, 18, 17, 16], "at_375_°C_where_the_cycles_give_no_growth": {"left_on_each_nm2": {"Si*": 15, "CHCHC*": 4.0, "CHCHCHC*": 1.1}, "most_limiting_step": "CHCHC* → CHC* + CH*, in the dose and purge of Si2H6. Its barrier on the bare face is 1.80 eV. Made ten times faster both ways, it raises the growth a few cycles later from 0.0032 to 0.035, the most of 19 tried that pile up no residue. Over the last 20 of 200 more cycles the mean growth is 0.092 with that haste, and 0.003 without."}}, "r²SCAN+rVV10": {"outcomes": {"50 to 75 °C": "no growth of CoSi, with solid SiO2 favoured", "100 to 550 °C": "no growth of CoSi, with solid SiC favoured", "575 to 650 °C": "self-limited growth, off the film's composition, with solid SiC favoured"}, "°C": [100, 150, 200, 250, 300, 350, 400], "Co in a cycle": [0, 0, 0, 0, 0, 0.01, 0], "Si in a cycle": [0, 0, 0, 0, 0, 0.02, 0.0059], "Co from the precursor alone, with no sink for its carbon": [0, 0, 0, 0, 0, 0, 0.021], "Co from the precursor alone, if its residues can form solids, and its carbon graphite, with no barrier": [0, 0, 0, 0, 0, 0, 0.022], "still_changing_in_the_last_cycle": "375 to 400 °C", "C left in broken ligands by its first dose": [9.1, 12, 12, 14, 17, 17, 17], "at_400_°C_where_the_cycles_give_no_growth": {"left_on_each_nm2": {"Si*": 15, "CHCHC*": 3.3, "CHCHCHC*": 1.6}, "most_limiting_step": "CHCHC* → CHC* + CH*, in the dose and purge of Si2H6. Its barrier on the bare face is 1.83 eV. Made ten times faster both ways, it raises the growth a few cycles later from 0.0024 to 0.0053, the most of 16 tried that pile up no residue. Over the last 20 of 200 more cycles the mean growth is 0.026 with that haste, and 0.0017 without."}}, "optB88-vdW": {"outcomes": {"50 °C": "no growth of CoSi, with solid SiO2 favoured", "75 to 200 °C": "no growth of CoSi, with solid SiC favoured", "225 to 350 °C": "no growth of CoSi, with solid C favoured", "375 to 400 °C": "self-limited growth, off the film's composition, with solid SiC favoured", "425 to 450 °C": "self-limited growth, off the film's composition, with solid C favoured", "475 to 575 °C": "self-limited growth, off the film's composition, with solid C favoured; the precursor by itself deposits more if its residues can form Co3C (which is unstable to its elements at 300 °C, and so stands for an impure film)", "600 to 650 °C": "self-limited growth, off the film's composition, with solid C favoured; a dose converts or removes nearly all of the main solid within reach, so the amounts may depend on that assumed depth; the precursor by itself deposits more if its residues can form Co3C (which is unstable to its elements at 300 °C, and so stands for an impure film)"}, "°C": [100, 150, 200, 250, 300, 350, 400], "Co in a cycle": [0, 0, 0, 0.01, 0, 0, 0.96], "Si in a cycle": [0, 0, 0, 0.021, 0, 0, 1.9], "Co from the precursor alone, with no sink for its carbon": [0, 0, 0, 0, 0.0051, 0, 0], "Co from the precursor alone, if its residues can form solids, and its carbon graphite, with no barrier": [0, 0, 0, 0, 0.0084, 0, 5.1], "still_changing_in_the_last_cycle": "275 °C", "C left in broken ligands by its first dose": [11, 7.9, 14, 17, 17, 16, 16], "at_350_°C_where_the_cycles_give_no_growth": {"left_on_each_nm2": {"Si*": 15, "CHCHC*": 4.1, "CHCHCHC*": 0.84, "cyclo[CCCHCHCH]*": 0.13}, "most_limiting_step": "CHCHC* → CHC* + CH*, in the dose and purge of Si2H6. Its barrier on the bare face is 1.74 eV. Made ten times faster both ways, it raises the growth a few cycles later from 0.00085 to 0.025, the most of 3 tried that pile up no residue. Over the last 20 of 200 more cycles the mean growth is 0.0049 with that haste, and 0.0011 without."}}, "RPBE": {"outcomes": {"50 °C": "no growth of CoSi", "75 °C": "no growth of CoSi, with solid SiC favoured", "100 to 300 °C": "no growth of CoSi, with solid C favoured", "325 to 450 °C": "self-limited growth, off the film's composition, with solid C favoured", "475 °C": "self-limited growth, off the film's composition", "500 to 650 °C": "self-limited growth, off the film's composition, with solid C favoured"}, "°C": [100, 150, 200, 250, 300, 350, 400], "Co in a cycle": [0, 0, 0, 0, 0.063, 1.1, 2.9], "Si in a cycle": [0.0062, 0, 0, 0, 0.12, 2.2, 5.7], "Co from the precursor alone, with no sink for its carbon": [0.0062, 0, 0, 0.0054, 0.0059, 0.0053, 0.01], "Co from the precursor alone, if its residues can form solids, and its carbon graphite, with no barrier": [0.0062, 0, 0.0094, 0.024, 0, 2.9, 16], "still_changing_in_the_last_cycle": "125 °C", "C left in broken ligands by its first dose": [7.3, 6.8, 11, 12, 13, 13, 10], "at_300_°C_where_the_cycles_give_no_growth": {"left_on_each_nm2": {"Si*": 14, "CHCHCCCH*": 1.2, "CHCHC*": 0.86, "cyclo[CCCHCHCH]*": 0.65}, "most_limiting_step": "CHC* + H* → C2H2*, in the dose and purge of Si2H6. Its barrier on the bare face is 0.52 eV. Made ten times faster both ways, it raises the growth a few cycles later from 0.063 to 0.22, the most of 22 tried that pile up no residue. Over the last 20 of 200 more cycles the mean growth is 0.21 with that haste, and 0.063 without."}}, "rev-vdW-DF2, if every adsorbate crowds every other": {"50 to 75 °C": "no growth of CoSi", "100 to 275 °C": "no growth of CoSi, with solid C favoured", "300 to 325 °C": "no growth of CoSi, with solid SiC favoured", "350 to 450 °C": "no growth of CoSi", "475 to 650 °C": "no growth of CoSi; the precursor by itself deposits more if its residues can form Co3C (which is unstable to its elements at 300 °C, and so stands for an impure film)"}}, "one_simulated_cycle": {"about": "Cycle 52 of rev-vdW-DF2's simulation at 400 °C, on each nm². Only the largest amounts are given.", "doses": [{"dose": "CoCp(CO)2", "gases_given_off_less_taken_up": {"CO(g)": 0.31, "C2H2(g)": 0.2, "CoCp(CO)2(g)": -0.15, "H2(g)": 0.0053}, "left_after_its_purge": {"Si*": 15, "CHCHCHC*": 2.1, "C2*": 2.0, "CHCHC*": 0.83, "cyclo[CCCHCHCH]*": 0.095, "CHCHCCCH*": 0.082}, "change_in_solids": {"CoSi2(s)": 0.15}}, {"dose": "Si2H6", "gases_given_off_less_taken_up": {"H2(g)": 0.45, "C2H2(g)": 0.18, "Si2H6(g)": -0.15}, "left_after_its_purge": {"Si*": 15, "CHCHCHC*": 2.1, "C2*": 2.1, "CHCHC*": 0.72, "cyclo[CCCHCHCH]*": 0.063, "CHCHCCCH*": 0.054}, "change_in_solids": {}}]}, "simulated_window_up_to_400_°C": {"rev-vdW-DF2": "none", "r²SCAN+rVV10": "none", "optB88-vdW": "none", "RPBE": "none", "agreement": "No functional has one.", "rev-vdW-DF2, if every adsorbate crowds every other": "none", "self-limited growth, without the window's other conditions": {"rev-vdW-DF2": "400 °C", "r²SCAN+rVV10": "none", "optB88-vdW": "375 to 400 °C", "RPBE": "325 to 400 °C"}}}